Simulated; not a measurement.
{"formula": "K2SrMgCl6", "space_group": "P2_1/c", "property": "spin–orbit splittings at the band edges", "method": {"name": "r²SCAN with spin–orbit coupling", "program": "dft", "known_error": "In our tests on 11 semiconductors with no atom heavier than tellurium, r²SCAN's split-off energies were typically 5% under the measured ones (in Carrier and Wei, arXiv:cond-mat/0403409), while its gaps are usually too narrow, and its spin splittings have had only one test against measurement (Sakano et al., arXiv:1205.3005)."}, "notes": ["The bands, and so the gap, were made self-consistent with spin–orbit coupling, with no atom moved.", "The crystal has an inversion, which with time reversal keeps every level twofold, so no band's spins are split.", "Coordinates of k are in the reciprocal axes of the conventional cell.", "The remaining notes are on the crystal's structure and ground state.", "The gap of a halide in r²SCAN+rVV10 is typically 25 to 35% too narrow, by our tests."], "structure": {"cell": {"a": 7.097, "b": 7.465, "c": 12.418, "beta": 124.27}, "sites": [["K", "4e", 0.2762, 0.0723, 0.7525], ["Sr", "2a", 0, 0, 0], ["Mg", "2d", 0.5, 0, 0.5], ["Cl", "4e", 0.1682, 0.0264, 0.2681], ["Cl", "4e", 0.2612, 0.6824, 0.0499], ["Cl", "4e", 0.3766, 0.2149, 0.053]], "relaxed_in": "r²SCAN+rVV10", "starting_structure": "a calculated one from the Alexandria database"}, "values": {"r²SCAN_gap_without_the_coupling_eV": 6.23, "r²SCAN_gap_with_the_coupling_eV": 6.22, "valence_top_at": "zone-boundary point k = (0.5, 0, 0)", "conduction_bottom_at": "Γ", "valence_spin_splitting_meV": 0, "valence_spin_splitting_coefficient_α_eV_Å": 0, "conduction_spin_splitting_meV": 0, "conduction_spin_splitting_coefficient_α_eV_Å": 0}, "ground_state": {"method": "r²SCAN+rVV10", "program": "dft", "energy_above_hull_meV_per_atom": 29, "magnetic_order": "none"}, "notes_on_the_results": {"notes": ["Without the coupling, neither edge is a threefold level that lies clear of the other bands, so no split-off energy is given."]}, "run_times": {"this_property": ["r²SCAN single point (20 atoms, 24 k-points): 13 s on 4 vCPUs (Intel Xeon).", "r²SCAN single point (20 atoms, 72 k-points): 10 s on 16 vCPUs (Intel Xeon).", "r²SCAN single point with band energies, 2 runs (20 atoms, 24 k-points): 14 s (bands at 54 k-points) and 27 s (bands at 45 k-points) on 16 vCPUs (Intel Xeon).", "r²SCAN+SOC single point with band energies (20 atoms, 24 k-points, with a search for the band edges over many further k-points): 39 s on 16 vCPUs (Intel Xeon).", "Together these used 25 vCPU-minutes."]}}